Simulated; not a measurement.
{"formula": "Sr2NbO3N", "space_group": "Cmcm", "property": "spin–orbit splittings at the band edges", "method": {"name": "r²SCAN with spin–orbit coupling", "program": "dft", "known_error": "In our tests on 11 semiconductors with no atom heavier than tellurium, r²SCAN's split-off energies were typically 5% under the measured ones (in Carrier and Wei, arXiv:cond-mat/0403409), while its gaps are usually too narrow, and its spin splittings have had only one test against measurement (Sakano et al., arXiv:1205.3005)."}, "notes": ["The bands, and so the gap, were made self-consistent with spin–orbit coupling, with no atom moved.", "The crystal has an inversion, which with time reversal keeps every level twofold, so no band's spins are split.", "Coordinates of k are in the reciprocal axes of the conventional cell."], "values": {"r²SCAN_gap_without_the_coupling_eV": 0.97, "r²SCAN_gap_with_the_coupling_eV": 0.97, "valence_top_at": "Γ", "conduction_bottom_at": "zone-boundary point k = (1, 0, 0)", "valence_spin_splitting_meV": 0, "valence_spin_splitting_coefficient_α_eV_Å": 0, "conduction_spin_splitting_meV": 0, "conduction_spin_splitting_coefficient_α_eV_Å": 0}, "structure": {"cell": {"a": 12.493, "b": 5.794, "c": 5.724}, "sites": [["Sr", "8g", 0.144, 0.2265, 0.25], ["Nb", "4c", 0, 0.7305, 0.25], ["O", "4a", 0, 0, 0], ["O", "8g", 0.1609, 0.7747, 0.25], ["N", "4b", 0, 0.5, 0]], "relaxed_in": "r²SCAN", "starting_structure": "a calculated one from the Open Quantum Materials Database"}, "ground_state": {"method": "r²SCAN", "program": "dft", "energy_above_hull_meV_per_atom": 0, "magnetic_order": "none"}, "notes_on_the_results": {"notes": ["Without the coupling, neither edge is a threefold level that lies clear of the other bands, so no split-off energy is given.", "The remaining notes are on the crystal's structure and ground state.", "At its size, the gap in r²SCAN is typically 20 to 40% too narrow, by our tests, and can be under half the real one."]}, "run_times": {"this_property": ["r²SCAN+SOC single point with band energies (14 atoms, 96 k-points, with a search for the band edges over many further k-points): 13 s on 16 vCPUs (AMD EPYC)."]}}